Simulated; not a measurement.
{"formula": "C14H14AgN5O2", "space_group": "P2/c", "property": "refractive index and optical absorption", "method": {"name": "r²SCAN+rVV10 by independent particles, moved to HSE06's gap, without excitons, local fields, phonons or spin–orbit coupling", "program": "dft", "known_error": "In our tests on 54 crystals with direct gaps over 1.2 eV, it missed the refractive index measured below the gap by 3% on average, while Abbe numbers were about a quarter too high, and absorption near the edge was often only half the measured."}, "notes": ["Local fields would lower the index and the absorption most for light polarised perpendicular to its chains.", "The onsets share the error of HSE06's gap. In our tests on 80 compounds of Cu or Ag, HSE06 missed the measured gap by 0.35 eV on average, and was usually too narrow.", "Coordinates of k are in the reciprocal axes of the conventional cell.", "The remaining notes are on the crystal's structure and ground state.", "r²SCAN+rVV10 puts Cu's and Ag's filled d levels too high, so such a compound's gap is typically 0.6 to 1.1 eV too narrow, and can close."], "caution": "Some of these results are doubtful; see the notes after them.", "values": {"refractive_index_at_long_wavelengths": 1.87, "electronic_permittivity": 3.5, "refractive_index_at_589_nm": 1.97, "refractive_index_at_589_nm_by_polarisation": {"at 45° from a": 1.62, "along b": 1.9, "at 34° from c": 2.34}, "birefringence_at_long_wavelengths": 0.577, "birefringence_at_589_nm": 0.722, "abbe_number": null, "onset_of_direct_absorption_at_1_per_μm_eV": 2.62, "onset_above_band_gap_eV": 0.07, "onset_of_direct_absorption_at_10_per_μm_eV": 3.3, "direct_absorption_at_589_nm_per_μm": 0, "efficiency_of_an_ideal_solar_cell_0.5_μm_thick_by_direct_absorption_percent": 4.9}, "structure": {"cell": {"a": 4.799, "b": 7.219, "c": 20.662, "beta": 101.38}, "sites": [["Ag", "2e", 0, 0.1889, 0.25], ["C", "4g", 0.1782, 0.2988, 0.9593], ["C", "4g", 0.1965, 0.0951, 0.9484], ["C", "4g", 0.3178, 0.0859, 0.6739], ["C", "4g", 0.3681, 0.0289, 0.9013], ["C", "4g", 0.3985, 0.16, 0.389], ["C", "4g", 0.4251, 0.2154, 0.1529], ["C", "4g", 0.4893, 0.1529, 0.6326], ["O", "4g", 0.011, 0.494, 0.8018], ["N", "2e", 0, 0.5985, 0.25], ["N", "4g", 0.0783, 0.0326, 0.478], ["N", "4g", 0.2816, 0.0952, 0.1835], ["H", "4g", 0.046, 0.3272, 0.9952], ["H", "4g", 0.0944, 0.3693, 0.9126], ["H", "4g", 0.2022, 0.1798, 0.6999], ["H", "4g", 0.2851, 0.2621, 0.4121], ["H", "4g", 0.3921, 0.3535, 0.9776], ["H", "4g", 0.3938, 0.3608, 0.1626], ["H", "4g", 0.4911, 0.3012, 0.8726]], "relaxed_in": "r²SCAN+rVV10", "starting_structure": "a measured one from the Crystallography Open Database"}, "ground_state": {"method": "r²SCAN+rVV10", "program": "dft", "energy_above_hull_meV_per_atom": 332, "magnetic_order": "none"}, "notes_on_the_results": {"notes": ["Every transition is moved up by 1.12 eV, which makes the least direct gap 2.59 eV, as in HSE06. The band gap in HSE06 is 2.55 eV, and without phonons nothing is absorbed between the two.", "The transition across r²SCAN+rVV10's least direct gap, at the zone-boundary point k = (0, 0.5, 0), is weak: its Kane energy 2|p|²/m is 0.01 eV, as a mean over polarisations. That is summed over the 2 transitions within about 0.03 eV of the lowest. The first transition at that point whose mean Kane energy is 1 eV or more lies 1.18 eV higher.", "Some polarisation reaches 1 per μm at 2.61 eV, but from 2.79 to 3.20 eV none does, and only at 3.27 eV do they all. The first polarisation lies along b and the last nearly perpendicular to the bc plane, 90° apart. In between, the strongest absorption falls back to 0.00 per μm, at 2.95 eV.", "Up to 10 eV, the mean ε₂, smoothed by 0.1 eV, has 5 peaks, of which the lowest in energy and the most prominent are 1.9 at 3.4 eV, 8.3 at 3.9 eV, 1.3 at 4.7 eV and 4.0 at 6.4 eV.", "The mean index rises by 0.1226 from 656 to 486 nm, for an Abbe number of 8.0, which doesn't count, since the crystal absorbs at or near those wavelengths.", "Sunlight (AM1.5G) offers 5.6 mA/cm² above the band gap of 2.55 eV, of which a film 500 nm thick on a mirror, with no reflection at its front, absorbs 2.4. With only the radiative loss of a perfect absorber with that gap, a film's efficiency would be 4.9%.", "A weaker band lies below the main absorption, and the onset at 1 per μm may be either's."]}, "run_times": {"this_property": ["HSE06 single point with band energies (72 atoms, 18 k-points, bands at 8 k-points): 41 s on 32 vCPUs (AMD EPYC).", "r²SCAN+rVV10 single point with independent-particle optics (72 atoms, 24 k-points, 12-point k-mesh for the optics, 297 bands, k·p interpolation between the k-points): 35 s on 16 vCPUs (AMD EPYC).", "r²SCAN+rVV10 single point with independent-particle optics (72 atoms, 24 k-points, 1 k-point for the optics, 86 empty bands): 30 s on 16 vCPUs (AMD EPYC).", "Together these used 39 vCPU-minutes."]}}